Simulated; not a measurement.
{"formula": "SmCrB4", "space_group": "Pbam", "property": "plasma frequency and Fermi velocity", "method": {"name": "r²SCAN", "program": "Our DFT code and BoltzTraP2 26.3.1", "known_error": "In our tests on 28 metals, its plasma frequencies missed the measured ones by 13% in the median and were mostly too high, most of all in the magnets Fe and FeSn, at 1.7 and 2.6 times the measured."}, "notes": ["BoltzTraP2 interpolated the bands from 392 irreducible k-points. The sums over the Fermi surface are at 300 K, without spin–orbit coupling. The plasma frequency is Drude's, unscreened. All electrons are taken to have one mean free path λ, which isn't calculated. Correlations that make electrons heavier are left out.", "These are the figures of the magnetic order that is given, and can change much with that order.", "The remaining notes are on the crystal's structure and ground state.", "Sm is calculated as trivalent, with its 4f electrons held in the core, so their moment and levels are left out. Its PAW file is pslibrary's, regenerated with an added f projector that was set by agreement with VASP.", "r²SCAN can give a metal moments that are too large, or that the real one lacks, and can choose the wrong order."], "caution": "Some of these results are doubtful; see the notes after them.", "values": {"plasma_frequency_eV": 0.94, "rms_fermi_velocity_1e5_m_per_s": 2.72, "resistivity_times_mean_free_path_1e-16_ohm_m2": 156, "lowest_plasma_frequency_eV": 0.78, "highest_plasma_frequency_eV": 1.1, "resistivity_times_mean_free_path_along_best_axis_1e-16_ohm_m2": 119, "resistivity_times_mean_free_path_along_worst_axis_1e-16_ohm_m2": 217}, "structure": {"cell": {"a": 6.007, "b": 11.62, "c": 3.521}, "sites": [["Sm", "4g", 0.1228, 0.1515, 0], ["Cr", "4g", 0.1252, 0.4176, 0], ["B", "4h", 0.0254, 0.6894, 0.5], ["B", "4h", 0.112, 0.5457, 0.5], ["B", "4h", 0.14, 0.9675, 0.5], ["B", "4h", 0.2206, 0.8163, 0.5]], "relaxed_in": "r²SCAN", "starting_structure": "a calculated one from the Materials Project"}, "ground_state": {"method": "r²SCAN", "program": "our DFT code", "energy_above_hull_meV_per_atom": 0, "magnetic_order_without_4f_moments": "antiferromagnetic"}, "notes_on_the_results": {"notes": ["The plasma frequency is 1.10 eV along c, 0.92 along b and 0.78 along a, with a root mean square of 0.94. On their own k-mesh, these sums have 0.047 states per eV and atom at the Fermi level.", "The resistivity times λ is 119 × 10⁻¹⁶ Ω m² along c, 162 along b and 217 along a, with a harmonic mean of 156.", "In this method it has few carriers, whose number rests on a slight overlap of the bands, so these figures are only rough."]}, "run_times": {"this_property": ["Our DFT code, r²SCAN single point with band energies, 5 runs (24 atoms, 360 k-points, spin-polarised): from 51 s (bands at 66 k-points) to 96 s (bands at 320 k-points) on 16 vCPUs (AMD EPYC), summing to 6.7 min.", "BoltzTraP2, band interpolation and Boltzmann transport, 3 runs (24 atoms, 8 bands): from 3 s (161 irreducible k-points) to 4 s (66 irreducible k-points) on 4 vCPUs (AMD EPYC), summing to 10 s.", "Together these used 1.8 vCPU-hours."]}}